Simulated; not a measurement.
{"formula": "Zr5Rh6In", "space_group": "Immm", "property": "electric field gradients and quadrupole couplings", "method": {"name": "r²SCAN", "program": "dft", "known_error": "In our tests on 74 crystals, 83 quadrupole couplings of various elements lay typically 10% from the measured ones, and within 25% four times in five, though small ones can be far off."}, "notes": ["The gradients are for atoms at rest. Vzz is the tensor's principal value of largest size. A coupling is the size of eQVzz/h, for the isotope's tabulated quadrupole moment Q (Stone, IAEA, INDC(NDS)-0833, 2021). A site's number counts its element's sites in the structure's order.", "Spin–orbit coupling is left out, which can move the gradients at and beside In. In our tests it moved some heavy elements' by next to nothing, and Bi's in Bi₂Se₃ by over half."], "caution": "Some of these results are doubtful; see the notes after them.", "structure": {"cell": {"a": 4.698, "b": 6.276, "c": 14.261}, "sites": [["Zr", "2a", 0, 0, 0], ["Zr", "4i", 0, 0, 0.3402], ["Zr", "4j", 0.5, 0, 0.1653], ["Rh", "4h", 0, 0.2625, 0.5], ["Rh", "8l", 0, 0.2477, 0.1753], ["In", "2d", 0.5, 0, 0.5]], "relaxed_in": "r²SCAN", "starting_structure": "a calculated one from the Alexandria database"}, "values": {"sites": {"Zr1": {"Vzz_1e21_V_per_m2": -6.67, "asymmetry": 0.26, "isotope": "91Zr", "quadrupole_coupling_size_MHz": 28.4, "highest_NQR_line_MHz": 8.41}, "Zr2": {"Vzz_1e21_V_per_m2": -2.04, "asymmetry": 0.37, "isotope": "91Zr", "quadrupole_coupling_size_MHz": 8.68, "highest_NQR_line_MHz": 2.54}, "Zr3": {"Vzz_1e21_V_per_m2": 2.67, "asymmetry": 0.52, "isotope": "91Zr", "quadrupole_coupling_size_MHz": 11.4, "highest_NQR_line_MHz": 3.26}, "Rh1": {"Vzz_1e21_V_per_m2": 5.48, "asymmetry": 0.09}, "Rh2": {"Vzz_1e21_V_per_m2": 1.02, "asymmetry": 0.81}, "In": {"Vzz_1e21_V_per_m2": -3.71, "asymmetry": 0.18, "Vzz_axis": "along a", "isotope": "115In", "quadrupole_coupling_size_MHz": 69.3, "highest_NQR_line_MHz": 11.5}}}, "ground_state": {"method": "r²SCAN", "program": "dft", "energy_above_hull_meV_per_atom": 59, "magnetic_order": "none"}, "notes_on_the_results": {"notes": ["By Löwdin's projections, In's p orbital along the axis of Vzz holds 0.88 electrons, and the two across it 0.83 each on average. These counts move charge from anions to cations, so they compare only between sites with like neighbours, and to about 0.03 electron. In our tests an imbalance of under 0.2 electron followed the gradient poorly.", "At Zr1, Zr2, Zr3, Rh1 and Rh2, a coarser mesh of k-points may change the gradient by up to a quarter, or by 0.04 × 10²¹ V/m² where it is small.", "Where the asymmetry is near 1, Vzz's sign and axis say little.", "The remaining notes are on the crystal's structure and ground state.", "The crystal's relaxation began in space group C2/m with 12 atoms in the primitive cell, and ended within 0.03 Å of the higher symmetry of space group Immm."]}, "run_times": {"this_property": ["r²SCAN single point with electric field gradients, 2 runs (12 atoms): 13 s (480 k-points) and 30 s (960 k-points) on 16 vCPUs (AMD EPYC).", "r²SCAN single point (12 atoms, 480 k-points): 25 s on 16 vCPUs (AMD EPYC).", "Together these used 18 vCPU-minutes."]}}